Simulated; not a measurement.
{"material": "amorphous Ge₂₇As₁₂Se₆₁", "family": "selector and phase-change alloys", "design": {"base": "Se", "second": "As", "second_percent": 12, "third": "Ge", "third_percent": 27, "fourth": null, "fourth_percent": 0}, "nominal_atomic_percent": {"As": 12.0, "Ge": 27.0, "Se": 61.0}, "method": "One cell of this glass, which learned potentials quenched from the melt and DFT then relaxed. One cell's values scatter about the glass's. The melts were cooled under a load, which was chosen to bring six trial glasses near their measured densities. So fast a quench leaves more disorder than a real glass has, and the composition may really crystallise or unmix. VASP then calculated the cells in r²SCAN+rVV10 at one k-point, without spin. A cell counts as relaxed if no force is over 0.15 eV/Å. A learned potential proposes how the ions follow a strain or a field, and directions in which it slides are pinned. That can leave one cell's modulus a fifth too high. The moduli are Voigt's averages, an upper bound. Neighbours are counted within 0.4 Å of the sum of their covalent radii but not across four-membered rings, and their means are over the atoms. The mean bond length averages each kind of bond's median. The formation energy is from the elements' crystals and molecules, whose runs had their own cutoff and k-meshes, with no correction. The electrons' responses are plain r²SCAN's. The spectrum is of independent electrons on a finer mesh, with the empty bands raised by HSE06's shift. Tauc's line is fitted where α is 100,000 to 400,000 per cm. The index is at 1550 nm, from that spectrum alone. The index leaves out the defects' absorption, below the Tauc gap or under 0.25 eV in r²SCAN. A nearly gapless cell's index can be a fifth from the others'.", "check_against_measurements": {"summary": "Against measurements on chalcogenide films and glasses, this method's mean error, and its root-mean-square error in a change, were: density 3% low and 4% (32 cases, and 1 with no value); Young's modulus 14% low and 20% (32 cases); index 7% high and 11% (18 cases); dielectric constant κ 4% high and 24% (8 cases, and 2 with no value); Tauc gap 22% low and 29% (27 cases). Over amorphous materials of all sorts, they were 1% high and 2% for 50 bond lengths, and 1% high and 13% for 53 coordination numbers. Between like materials the Tauc gap did no better than predicting no change. There were too few cases to judge dielectric constant κ. No formation energy or thermal conductivity was compared.", "properties": {"density": {"bar": "met", "least_change_taken_as_resolved": "10%"}, "Young's modulus": {"bar": "missed, with an error in a change of 20%, against a bar of 13% and 44% for predicting no change", "least_change_taken_as_resolved": "22%"}, "refractive index": {"bar": "missed, with an error in a change of 11%, against a bar of 3.5% and 22% for predicting no change", "least_change_taken_as_resolved": "13%"}, "mean bond length": {"bar": "missed, with an error in a change of 2.7% among films, against a bar of 2% and 22% for predicting no change", "least_change_taken_as_resolved": "4%"}, "mean coordination number": {"bar": "missed, with an error in a change of 13% (15% among films), against a bar of 10% and 69% for predicting no change", "least_change_taken_as_resolved": "17%"}}, "failed": {"Tauc gap, between like materials": "an error in a change of 29%, against a bar of 9% and 24% for predicting no change"}}, "atoms_in_the_cell": {"As": 12, "Ge": 27, "Se": 61}, "density_g_per_cm3": 4.298, "youngs_modulus_gpa": 18.229, "mean_coordination": 2.66, "mean_bond_length_angstrom": 2.397, "formation_energy_ev_per_atom": -0.157, "bulk_modulus_gpa": 14.244, "shear_modulus_gpa": 7.084, "failures": [], "structure_from_the_learned_potential": {"cubic_cell_side_angstrom": 14.311, "positions_angstrom": {"As": [[13.261, 10.376, 9.515], [10.085, 1.508, 7.697], [9.79, 1.622, 12.494], [12.68, 2.363, 10.374], [10.345, 1.97, 0.63], [4.672, 4.786, 9.186], [4.154, 3.209, 2.886], [10.848, 13.824, 0.428], [13.884, 5.316, 14.097], [1.07, 4.838, 1.734], [12.687, 4.625, 4.856], [8.313, 9.145, 13.646]], "Ge": [[1.376, 3.653, 10.336], [7.374, 13.18, 7.694], [10.539, 7.571, 6.134], [13.876, 1.391, 0.695], [11.949, 12.682, 2.994], [0.46, 12.258, 5.031], [5.092, 8.151, 1.334], [9.592, 6.006, 10.545], [8.494, 4.618, 13.007], [9.11, 13.876, 5.183], [6.741, 9.33, 7.137], [0.199, 1.562, 4.352], [4.11, 13.423, 12.938], [2.43, 6.759, 1.08], [1.373, 11.347, 11.312], [13.639, 6.034, 3.008], [2.198, 12.065, 8.316], [6.455, 9.511, 4.143], [4.917, 14.093, 10.061], [12.565, 9.367, 3.494], [3.756, 7.188, 8.926], [7.11, 3.166, 1.684], [1.998, 0.495, 3.057], [6.125, 11.438, 0.982], [10.217, 9.499, 11.129], [7.673, 5.68, 7.403], [2.334, 6.827, 11.742]], "Se": [[12.578, 6.142, 6.618], [7.549, 2.533, 12.423], [10.753, 4.828, 12.236], [10.12, 1.725, 5.295], [7.952, 10.018, 11.399], [3.983, 1.176, 11.736], [11.184, 11.419, 10.093], [5.429, 12.221, 11.428], [10.754, 9.002, 13.355], [2.832, 3.457, 8.458], [8.454, 11.175, 0.673], [2.546, 4.475, 12.246], [1.934, 1.282, 0.823], [10.863, 7.772, 9.621], [0.588, 1.411, 10.581], [5.237, 13.645, 0.678], [5.354, 11.376, 3.22], [7.585, 6.43, 11.776], [10.693, 7.998, 3.661], [1.363, 12.51, 2.86], [1.385, 7.994, 13.613], [5.687, 4.428, 7.038], [9.045, 4.391, 8.902], [9.381, 13.606, 12.814], [9.785, 13.068, 7.412], [8.745, 5.951, 5.372], [0.08, 12.641, 9.536], [7.179, 7.637, 8.731], [1.963, 10.913, 6.29], [4.614, 6.064, 0.368], [4.941, 8.649, 5.788], [7.115, 7.941, 2.526], [3.509, 14.019, 8.109], [6.995, 0.612, 9.277], [6.341, 11.222, 8.562], [0.541, 3.626, 5.444], [14.19, 14.268, 6.12], [0.209, 8.103, 3.851], [12.441, 10.691, 1.58], [13.549, 4.595, 9.997], [13.926, 9.867, 11.791], [1.339, 6.981, 9.635], [12.757, 1.871, 2.765], [2.944, 10.41, 9.806], [6.761, 13.884, 5.542], [6.288, 3.809, 3.808], [4.426, 7.737, 11.246], [13.063, 13.813, 13.804], [8.379, 5.048, 1.007], [12.62, 11.163, 5.179], [3.122, 8.448, 2.625], [12.128, 6.23, 1.193], [13.151, 3.044, 13.525], [8.393, 1.189, 1.8], [1.946, 12.439, 13.308], [4.094, 1.015, 3.967], [8.325, 10.0, 5.543], [5.144, 9.789, 13.895], [12.338, 1.978, 7.93], [9.497, 12.375, 3.464], [5.018, 2.702, 0.668]]}}, "structure_relaxed_by_dft": {"cubic_cell_side_angstrom": 14.368, "positions_angstrom": {"As": [[13.275, 10.399, 9.584], [10.136, 1.428, 7.752], [9.782, 1.629, 12.487], [12.774, 2.328, 10.429], [10.419, 2.068, 0.551], [4.731, 4.972, 9.265], [4.192, 3.199, 2.993], [10.898, 13.955, 0.469], [13.951, 5.351, 14.174], [1.081, 4.876, 1.765], [12.687, 4.64, 4.879], [8.317, 9.103, 13.742]], "Ge": [[1.453, 3.618, 10.435], [7.377, 13.222, 7.749], [10.636, 7.661, 6.149], [13.944, 1.398, 0.684], [12.018, 12.741, 3.012], [0.452, 12.325, 5.028], [5.11, 8.241, 1.313], [9.588, 6.021, 10.586], [8.492, 4.628, 13.079], [9.15, 13.877, 5.186], [6.775, 9.384, 7.161], [0.204, 1.586, 4.327], [4.128, 13.445, 12.987], [2.415, 6.829, 1.089], [1.505, 11.368, 11.317], [13.67, 6.061, 3.046], [2.22, 11.976, 8.262], [6.511, 9.599, 4.14], [4.863, 14.11, 10.058], [12.631, 9.422, 3.486], [3.666, 7.334, 8.968], [7.17, 3.166, 1.735], [1.989, 0.499, 3.053], [6.231, 11.5, 0.948], [10.235, 9.503, 11.201], [7.67, 5.791, 7.425], [2.286, 6.833, 11.829]], "Se": [[12.615, 6.17, 6.651], [7.519, 2.538, 12.539], [10.747, 4.813, 12.271], [10.182, 1.661, 5.34], [7.964, 10.02, 11.508], [3.966, 1.136, 11.768], [11.225, 11.465, 10.261], [5.357, 12.225, 11.411], [10.754, 8.874, 13.397], [2.987, 3.438, 8.635], [8.56, 11.149, 0.68], [2.539, 4.494, 12.385], [1.949, 1.3, 0.814], [10.862, 7.794, 9.658], [0.626, 1.386, 10.664], [5.37, 13.703, 0.605], [5.409, 11.445, 3.177], [7.589, 6.443, 11.847], [10.74, 8.08, 3.657], [1.24, 12.61, 2.811], [1.312, 8.017, 13.689], [5.627, 4.662, 7.038], [9.038, 4.459, 8.904], [9.393, 13.67, 12.967], [9.814, 13.14, 7.461], [8.784, 6.08, 5.412], [0.089, 12.599, 9.405], [7.17, 7.723, 8.797], [2.07, 10.984, 6.129], [4.605, 6.159, 0.354], [4.984, 8.747, 5.772], [7.115, 7.973, 2.542], [3.485, 13.998, 8.097], [6.96, 0.602, 9.32], [6.419, 11.247, 8.637], [0.501, 3.648, 5.449], [14.2, 14.343, 6.09], [0.208, 8.141, 3.865], [12.553, 10.76, 1.58], [13.694, 4.55, 9.991], [14.034, 9.983, 11.849], [1.246, 6.969, 9.734], [12.823, 1.936, 2.743], [2.98, 10.268, 9.707], [6.798, 13.903, 5.573], [6.372, 3.697, 3.9], [4.347, 7.823, 11.325], [13.134, 13.856, 13.892], [8.402, 5.073, 1.024], [12.673, 11.203, 5.203], [3.128, 8.59, 2.561], [12.191, 6.286, 1.194], [13.23, 3.065, 13.579], [8.513, 1.232, 1.816], [1.996, 12.43, 13.38], [4.101, 0.952, 3.972], [8.376, 10.064, 5.582], [5.251, 9.863, 13.894], [12.402, 1.898, 8.006], [9.535, 12.387, 3.463], [5.06, 2.739, 0.762]]}}, "run_times": ["melt and quench on a learned NEP in LAMMPS, and an anneal on PET-MAD-S 1.6, 6 runs (100 atoms): 700 to 1,049 s each on 4 vCPUs (AMD EPYC, Intel Xeon).", "r²SCAN+rVV10 relaxation in VASP, 6 runs (100 atoms): 623 to 1,488 s each on 16 vCPUs (AMD EPYC, Intel Xeon).", "r²SCAN response to a field in VASP, 4 runs (100 atoms): 1,444 to 2,426 s each on 16 vCPUs (AMD EPYC).", "r²SCAN+rVV10 force constants in VASP, 4 runs (100 atoms): 516 to 948 s each on 16 vCPUs (AMD EPYC, Intel Xeon).", "r²SCAN+rVV10 elastic constants in VASP, 6 runs (100 atoms): 927 to 1,323 s each on 16 vCPUs (AMD EPYC, Intel Xeon).", "HSE06 levels in VASP, 4 runs (100 atoms): 214 to 351 s each on 16 vCPUs (AMD EPYC, Intel Xeon).", "r²SCAN optical spectrum in VASP, 4 runs (100 atoms): 509 to 782 s each on 16 vCPUs (AMD EPYC, Intel Xeon)."]}